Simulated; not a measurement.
{"formula": "ZrTiBi", "space_group": "P4/nmm", "property": "magnetic ground state among collinear orders", "method": {"name": "r²SCAN", "program": "dft", "known_error": "On metals with no moment on V to Ni or in an f shell in our tests, it told rightly whether a magnet has a net moment or is an antiferromagnet in 4 of 7, gave moments to 7 of 18 that have no magnetic order, and made weak magnets' moments several times too large. Its competing phases and elements may have used any of our builds. Put on one zero, their energies agreed within 0.13 meV per atom in nine of ten, but about one magnetic run in fifty ended in another state."}, "notes": ["The moments are spins alone, and a site's is that within a sphere whose radius is about 0.4 of its atom's shortest bond.", "The values with spin–orbit coupling rest on a further run, with no atom moved and the spins started along c. All the others leave it out."], "caution": "Some of these results are doubtful; see the notes after them.", "values": {"magnetic_order": "antiferromagnetic", "kind_of_order_is_decided_in_this_method": true, "net_moment_μB_per_formula_unit": 0.0, "site_moments_μB": {"Ti": [0.34, -0.34]}, "with_spin_orbit": {"sizes_of_spin_moments_μB": {"Ti": 0.38}}, "without_it_on_the_same_k_points": {"sizes_of_spin_moments_μB": {"Ti": 0.37}}, "list_of_orders": [{"order": "the ground state's order (spins opposed in all of the Ti–Ti pairs at 2.83 Å)", "energy_meV_per_magnetic_atom": -0.7}, {"order": "no moments", "energy_meV_per_magnetic_atom": 0}]}, "structure": {"origin_choice": 2, "cell": {"a": 4.006, "c": 8.135}, "sites": [["Zr", "2c", 0.25, 0.25, 0.3721], ["Ti", "2a", 0.75, 0.25, 0], ["Bi", "2c", 0.25, 0.25, 0.7448]], "relaxed_in": "r²SCAN", "starting_structure": "a calculated one from the Alexandria database"}, "ground_state": {"method": "r²SCAN", "program": "dft", "energy_above_hull_meV_per_atom": 10}, "notes_on_the_results": {"notes": ["By their coarse meshes of k-points, the list's energies can be several meV off.", "Spins are opposed in all of the Ti–Ti pairs at 2.83 Å and in none at 4.01 Å. The spins form alternating (100) layers, 2.0 Å apart. Only some starts reach its moments, and DFT often gives such a metal moments that the real one lacks, so this one's may not be real.", "This is the lowest state found from ten collinear starts. The list's distances and energies, per Ti, are from rougher runs with fewer k-points, on the structure relaxed from parallel spins. With the two compared states relaxed and with the full k-points, this state lies 4.9 meV per Ti below the state without moments."]}}